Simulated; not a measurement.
{"formula": "YTiAs", "space_group": "I4/mmm", "property": "altermagnetism and spin splitting", "method": {"name": "r²SCAN", "program": "dft", "known_error": "Its classing of a given order agreed with a second analysis for all 137 antiferromagnets in our tests, so it is as sure as the calculated order and structure."}, "notes": ["In the calculated order, spins are opposed in half of the Ti–Ti pairs at 2.83 Å and in all at 4.01 Å. The real crystal's pattern can be another.", "The remaining notes are on the crystal's structure and ground state.", "r²SCAN can give a metal moments that are too large, or that the real one lacks, and can choose the wrong order."], "caution": "The crystal's structure or ground state is in some doubt; see the notes after the results.", "structure": {"cell": {"a": 4.007, "c": 15.267}, "sites": [["Y", "4e", 0, 0, 0.1746], ["Ti", "4c", 0, 0.5, 0], ["As", "4e", 0, 0, 0.375]], "relaxed_in": "r²SCAN", "starting_structure": "a calculated one from the Alexandria database"}, "values": {"is_altermagnet": false, "largest_spin_moment_within_a_sphere_μB": 1.0}, "ground_state": {"method": "r²SCAN", "program": "dft", "energy_above_hull_meV_per_atom": 88, "magnetic_order": "antiferromagnetic"}, "notes_on_the_results": {"notes": ["It isn't an altermagnet, since a translation takes one spin's atoms to the other's, which makes the two spins' bands the same at every k-point. None of the orders that were searched is one.", "The remaining notes are on the crystal's structure and ground state.", "In its magnetic order, a distortion strains the crystal by up to 0.3%, which is averaged out in the structure that is given."]}}